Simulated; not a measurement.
{"formula": "ZrTiCu4", "space_group": "P4/mmm", "property": "Bader charges", "method": {"name": "r²SCAN, with Bader's analysis of the density", "program": "our DFT code", "known_error": "In our tests on over 100 crystals, our DFT code's and VASP's mean charges of an element differed by 0.01 e in the median, and by about 0.3 e at most, in perchlorates, where our DFT code's match a calculation with all the electrons."}, "notes": ["A Bader charge is not an oxidation state: in a salt it's usually smaller, and in an alloy it also counts how the atoms share the space.", "Our own script averages the atoms' charges, and gives any maximum of the density on a bond between two like atoms of a non-metal or metalloid to those atoms.", "Electrons between the atoms, as in an electride, count as an atom's unless the density has a maximum there.", "The remaining notes are on the crystal's structure and ground state.", "r²SCAN can give a metal moments that are too large, or that the real one lacks, and can choose the wrong order."], "caution": "The crystal's structure or ground state is in some doubt; see the notes after the results.", "structure": {"cell": {"a": 3.193, "c": 8.366}, "sites": [["Zr", "1a", 0, 0, 0], ["Ti", "1d", 0.5, 0.5, 0.5], ["Cu", "2g", 0, 0, 0.3359], ["Cu", "2h", 0.5, 0.5, 0.1933]], "relaxed_in": "r²SCAN", "starting_structure": "a calculated one from the Alexandria database"}, "values": {"mean_charges_e": {"Zr": 1.32, "Ti": 1.32, "Cu": -0.66}, "mean_basin_volumes_Å3": {"Zr": 14.7, "Ti": 10.5, "Cu": 15.0}}, "ground_state": {"method": "r²SCAN", "program": "our DFT code", "energy_above_hull_meV_per_atom": 63, "magnetic_order": "ferromagnetic", "kind_of_order_is_decided_in_this_method": false}, "notes_on_the_results": {"notes": ["The remaining notes are on the crystal's structure and ground state.", "The magnetic order is undecided, since the lowest states are too close to rank with confidence."]}, "run_times": {"this_property": ["Our DFT code, r²SCAN single point with Bader charges (6 atoms, 1,152 k-points, spin-polarised): 88 s on 4 vCPUs (AMD EPYC)."]}}